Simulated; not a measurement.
{"formula": "SrLa2MgRu", "space_group": "P4/mmm", "property": "optical response and colour of a metal", "method": {"name": "r²SCAN", "program": "dft", "known_error": "In our tests on 21 metals, its reflectance near 633 nm missed the measured one by 4 percentage points in the median, but by 19 to 28 in copper, TiN and AuAl₂, and in an earlier test by 38 in VN."}, "notes": ["The spectrum is that of independent particles, without local fields or spin–orbit coupling. The free electrons' damping isn't calculated, but taken as 0.1 eV. The transitions between bands are smeared by 0.1 eV, and their lifetimes, which would smooth peaks and dips, are left out.", "A reflectance is a flat surface's at normal incidence, and the colour is that of its mirror reflection in daylight. They and ε are means over polarisations. The film is free-standing and has that mean ε, and the sunlight is AM1.5G. The sphere is far smaller than the wavelength, and a value for a range is a mean over photon energy.", "r²SCAN misplaces the f levels of La, so the transitions from or to them are unreliable.", "The lowest plasmon is taken as the first energy at which ε₁ rises through zero with an ε₂ under 2, or under 5 if that zero is sharp. The strongest peak of energy loss can lie far higher. Over 8 eV ε₁ often grazes zero, so the plasmon can be many eV wide, and another zero could have counted. Its energy hasn't been tested against measurement."], "structure": {"cell": {"a": 5.436, "c": 5.626}, "sites": [["Sr", "1a", 0, 0, 0], ["La", "2e", 0, 0.5, 0.5], ["Mg", "1c", 0.5, 0.5, 0], ["Ru", "1d", 0.5, 0.5, 0.5]], "relaxed_in": "r²SCAN", "starting_structure": "a calculated one from the Alexandria database"}, "values": {"unscreened_plasma_energy_of_free_electrons_eV": 2.88, "polarisation_of_plasmon_and_onset": "none, as they are those of the mean ε", "lowest_plasmon_eV": 10.41, "interband_onset_eV": null, "reflectance_percent": {"450 nm": 46, "550 nm": 52, "633 nm": 57, "650 nm": 58}, "permittivity_at_633_nm": {"ε1": -4.1, "ε2": 14}, "interband_ε2": {"0.5 eV": 65, "0.75 eV": 50, "1 eV": 33, "1.25 eV": 26, "1.5 eV": 20, "2 eV": 13, "3 eV": 9.0, "5 eV": 4.7}, "plasmonic_quality_−ε1/ε2_at_633_nm": 0.3, "colour_CIELAB": {"L*": 78, "a*": 2, "b*": 7, "C*": 7}, "sunlight_absorbed_by_an_opaque_piece_percent": 41, "daylight_through_a_10_nm_film_percent": 35, "width_of_hyperbolic_range_eV": 0.0, "absorption_of_a_small_sphere_in_water_um2_per_um3": {"400 to 700 nm": 26, "700 to 1350 nm": 5.9}, "mean_interband_ε2_from_800_to_2500_nm": 37}, "ground_state": {"method": "r²SCAN", "program": "dft", "energy_above_hull_meV_per_atom": 78, "magnetic_order": "none"}, "notes_on_the_results": {"notes": ["With the transitions between bands, the lowest plasmon lies at 10.41 eV, where the mean ε₁ rises through zero and ε₂, with the free electrons' part, is 0.43.", "The mean ε₂ of the transitions between bands is already over 1 at 0.3 eV, the lowest energy that is looked at, so no onset is given. A clear window, in which it stays under 1 just above the plasmon, is looked for only where the plasmon lies under 5 eV.", "At 633 nm, depending on the polarisation, it reflects 55% across c and 62% along c, a contrast of 7 points.", "The absorption of a small sphere of it in water has no strong, clear peak between 0.5 and 5 eV, but rises to 92 μm² per μm³ by 5 eV. The sphere's plasmon needs ε₁ near −3.5 and a small ε₂.", "From 3.65 eV to 3.99 eV, ε₁ is negative for one polarisation and positive for another, and that is the widest of several such stretches. But to count as hyperbolic it has to be larger in size than ε₂ in both, and no such range is 0.05 eV wide. Within that stretch it comes nearest at 3.88 eV, where ε is −3.5 + 8.7i across c and 0.67 + 5.4i along c."]}, "run_times": {"this_property": ["r²SCAN single point with independent-particle optics (5 atoms, 360 k-points, 180-point k-mesh for the optics, 109 bands, k·p interpolation between the k-points): 47 s on 4 vCPUs (AMD EPYC)."]}}